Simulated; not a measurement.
{"series": "on several surfaces: HfCp(NMe₂)₃ binds at X–H and loses Cp as CpH", "what_changes": "the surface", "about": "These values are gathered from the members' own records, and the series may have further members that aren't given here. A pair of members is compared in the methods that have both. The methods disagree on it if two put it in opposite orders, each by more than any stated margin, and it's otherwise too close to tell if one is within that margin. Signs are counted likewise. A percentage is null where the mean size is within the margin. Agreement between methods doesn't show that they're right.", "quantities": [{"quantity": "the barrier from the lowest earlier minimum on the surface to the saddle, in eV", "methods_and_checks": ["Plane-wave PAW DFT on slabs in the DFT code, with no zero-point terms. A learned potential proposed the structures, r²SCAN+rVV10 converged them, and any other method is a single point on those. This sort of step missed our check against measurements. Against 4 measured apparent activation energies, of silanes with silica's OH and of water with Al–CH₃, with zero-point terms added, r²SCAN+rVV10 was off by 0.27 eV on average (31% of their mean size), and too low in 2. On the same structures the error was 0.26 eV (30%) in HSE06-D3(BJ), 0.28 eV (33%) in rev-vdW-DF2, 0.48 eV (56%) in RPBE. Of 5 differences over 0.3 eV between those cases, r²SCAN+rVV10 had the right sign in 3, and was off by 0.45 eV (55%) on average. One reference was measured in supercritical CO₂, and one is our slope through two measured rates. No barrier of a metal precursor, or on a nitride, was checked. As a rough test of energies, one molecule's ligand exchanges in r²SCAN+rVV10 released this share of a whole cycle's measured heat, which includes the film's condensation: 72% for Al₂O₃. RPBE has no dispersion term, so can put a state that dispersion binds, as it does a large adsorbed molecule, far too high. The methods' agreement is therefore also counted without it."], "members": [{"member": "hydroxylated monoclinic HfO₂(-111), with 2.3 terminal OH and 2.3 bridging OH per nm²", "note": "Its own record lists a doubt. It counts from the gas bound at another site. Its path starts with a bond already parted, so its barrier may be only a later part's.", "r²SCAN+rVV10": 0.94, "HSE06-D3(BJ)": 0.98, "rev-vdW-DF2": 0.87, "RPBE": 1.1, "ωB97M-V": 1.16}, {"member": "α-cristobalite SiO₂(101) with 4.9 single silanols per nm²", "note": "Its own record lists a doubt. Its path starts with a bond already parted, so its barrier may be only a later part's.", "r²SCAN+rVV10": 0.87, "HSE06-D3(BJ)": 0.95, "rev-vdW-DF2": 0.81, "RPBE": 1.16, "ωB97M-V": 1.08}, {"member": "β-Si₃N₄(0001) with 6.0 NH₂ and 6.0 NH per nm²", "note": "Its own record lists a doubt. Its path starts with a bond already parted, so its barrier may be only a later part's.", "r²SCAN+rVV10": 2.18, "HSE06-D3(BJ)": 2.13, "rev-vdW-DF2": 2.14, "RPBE": 2.65, "ωB97M-V": 2.41}], "agreement": {"margin": 0.03, "all methods but RPBE": {"on_each_member's_sign": {"agree": 3, "disagree": 0}, "on_each_pair's_order": {"agree": 2, "disagree": 0, "too_close_to_tell": 1}}, "all methods": {"on_each_member's_sign": {"agree": 3, "disagree": 0}, "on_each_pair's_order": {"agree": 2, "disagree": 1}}, "HSE06-D3(BJ) against r²SCAN+rVV10": {"on_each_member's_sign": {"agree": 3, "disagree": 0}, "on_each_pair's_order": {"agree": 2, "disagree": 0, "too_close_to_tell": 1}, "mean_difference": 0.0233, "mean_absolute_difference_as_percent_of_the_mean_size": 4.3, "mean_absolute_difference_in_changes_between_members_as_percent_of_their_mean_size": 9.9}, "rev-vdW-DF2 against r²SCAN+rVV10": {"on_each_member's_sign": {"agree": 3, "disagree": 0}, "on_each_pair's_order": {"agree": 3, "disagree": 0}, "mean_difference": -0.0567, "mean_absolute_difference_as_percent_of_the_mean_size": 4.3, "mean_absolute_difference_in_changes_between_members_as_percent_of_their_mean_size": 2.3}, "ωB97M-V against r²SCAN+rVV10": {"on_each_member's_sign": {"agree": 3, "disagree": 0}, "on_each_pair's_order": {"agree": 3, "disagree": 0}, "mean_difference": 0.22, "mean_absolute_difference_as_percent_of_the_mean_size": 16.5, "mean_absolute_difference_in_changes_between_members_as_percent_of_their_mean_size": 1.5}, "RPBE against r²SCAN+rVV10": {"on_each_member's_sign": {"agree": 3, "disagree": 0}, "on_each_pair's_order": {"agree": 2, "disagree": 1}, "mean_difference": 0.307, "mean_absolute_difference_as_percent_of_the_mean_size": 23.1, "mean_absolute_difference_in_changes_between_members_as_percent_of_their_mean_size": 23.7}}}, {"quantity": "the largest rise on the whole way from the reactants to the products, any desorption included, in eV", "methods_and_checks": ["Plane-wave PAW DFT on slabs in the DFT code, with no zero-point terms. A learned potential proposed the structures, r²SCAN+rVV10 converged them, and any other method is a single point on those. This sort of step missed our check against measurements. Against 4 measured apparent activation energies, of silanes with silica's OH and of water with Al–CH₃, with zero-point terms added, r²SCAN+rVV10 was off by 0.27 eV on average (31% of their mean size), and too low in 2. On the same structures the error was 0.26 eV (30%) in HSE06-D3(BJ), 0.28 eV (33%) in rev-vdW-DF2, 0.48 eV (56%) in RPBE. Of 5 differences over 0.3 eV between those cases, r²SCAN+rVV10 had the right sign in 3, and was off by 0.45 eV (55%) on average. One reference was measured in supercritical CO₂, and one is our slope through two measured rates. No barrier of a metal precursor, or on a nitride, was checked. As a rough test of energies, one molecule's ligand exchanges in r²SCAN+rVV10 released this share of a whole cycle's measured heat, which includes the film's condensation: 72% for Al₂O₃. RPBE has no dispersion term, so can put a state that dispersion binds, as it does a large adsorbed molecule, far too high. The methods' agreement is therefore also counted without it."], "members": [{"member": "hydroxylated monoclinic HfO₂(-111), with 2.3 terminal OH and 2.3 bridging OH per nm²", "note": "Its own record lists a doubt. It counts from the gas bound at another site. Its path starts with a bond already parted, so its barrier may be only a later part's.", "r²SCAN+rVV10": 0.94, "HSE06-D3(BJ)": 0.98, "rev-vdW-DF2": 0.87, "RPBE": 2.29, "ωB97M-V": 1.16}, {"member": "α-cristobalite SiO₂(101) with 4.9 single silanols per nm²", "note": "Its own record lists a doubt. Its path starts with a bond already parted, so its barrier may be only a later part's.", "r²SCAN+rVV10": 0.87, "HSE06-D3(BJ)": 0.95, "rev-vdW-DF2": 0.81, "RPBE": 1.55, "ωB97M-V": 1.08}, {"member": "β-Si₃N₄(0001) with 6.0 NH₂ and 6.0 NH per nm²", "note": "Its own record lists a doubt. Its path starts with a bond already parted, so its barrier may be only a later part's.", "r²SCAN+rVV10": 2.18, "HSE06-D3(BJ)": 2.13, "rev-vdW-DF2": 2.14, "RPBE": 3.22, "ωB97M-V": 2.41}], "agreement": {"margin": 0.03, "all methods but RPBE": {"on_each_member's_sign": {"agree": 3, "disagree": 0}, "on_each_pair's_order": {"agree": 2, "disagree": 0, "too_close_to_tell": 1}}, "all methods": {"on_each_member's_sign": {"agree": 3, "disagree": 0}, "on_each_pair's_order": {"agree": 2, "disagree": 0, "too_close_to_tell": 1}}, "HSE06-D3(BJ) against r²SCAN+rVV10": {"on_each_member's_sign": {"agree": 3, "disagree": 0}, "on_each_pair's_order": {"agree": 2, "disagree": 0, "too_close_to_tell": 1}, "mean_difference": 0.0233, "mean_absolute_difference_as_percent_of_the_mean_size": 4.3, "mean_absolute_difference_in_changes_between_members_as_percent_of_their_mean_size": 9.9}, "rev-vdW-DF2 against r²SCAN+rVV10": {"on_each_member's_sign": {"agree": 3, "disagree": 0}, "on_each_pair's_order": {"agree": 3, "disagree": 0}, "mean_difference": -0.0567, "mean_absolute_difference_as_percent_of_the_mean_size": 4.3, "mean_absolute_difference_in_changes_between_members_as_percent_of_their_mean_size": 2.3}, "ωB97M-V against r²SCAN+rVV10": {"on_each_member's_sign": {"agree": 3, "disagree": 0}, "on_each_pair's_order": {"agree": 3, "disagree": 0}, "mean_difference": 0.22, "mean_absolute_difference_as_percent_of_the_mean_size": 16.5, "mean_absolute_difference_in_changes_between_members_as_percent_of_their_mean_size": 1.5}, "RPBE against r²SCAN+rVV10": {"on_each_member's_sign": {"agree": 3, "disagree": 0}, "on_each_pair's_order": {"agree": 3, "disagree": 0}, "mean_difference": 1.02, "mean_absolute_difference_as_percent_of_the_mean_size": 76.9, "mean_absolute_difference_in_changes_between_members_as_percent_of_their_mean_size": 51.1}}}, {"quantity": "the saddle's energy from the gas, in eV", "methods_and_checks": ["Plane-wave PAW DFT on slabs in the DFT code, with no zero-point terms. A learned potential proposed the structures, r²SCAN+rVV10 converged them, and any other method is a single point on those. This sort of step missed our check against measurements. Against 4 measured apparent activation energies, of silanes with silica's OH and of water with Al–CH₃, with zero-point terms added, r²SCAN+rVV10 was off by 0.27 eV on average (31% of their mean size), and too low in 2. On the same structures the error was 0.26 eV (30%) in HSE06-D3(BJ), 0.28 eV (33%) in rev-vdW-DF2, 0.48 eV (56%) in RPBE. Of 5 differences over 0.3 eV between those cases, r²SCAN+rVV10 had the right sign in 3, and was off by 0.45 eV (55%) on average. One reference was measured in supercritical CO₂, and one is our slope through two measured rates. No barrier of a metal precursor, or on a nitride, was checked. As a rough test of energies, one molecule's ligand exchanges in r²SCAN+rVV10 released this share of a whole cycle's measured heat, which includes the film's condensation: 72% for Al₂O₃. RPBE has no dispersion term, so can put a state that dispersion binds, as it does a large adsorbed molecule, far too high. The methods' agreement is therefore also counted without it."], "members": [{"member": "hydroxylated monoclinic HfO₂(-111), with 2.3 terminal OH and 2.3 bridging OH per nm²", "note": "Its own record lists a doubt. Its path starts with a bond already parted, so its barrier may be only a later part's.", "r²SCAN+rVV10": -0.56, "HSE06-D3(BJ)": -0.66, "rev-vdW-DF2": -0.19, "RPBE": 2.29, "ωB97M-V": -0.48}, {"member": "α-cristobalite SiO₂(101) with 4.9 single silanols per nm²", "note": "Its own record lists a doubt. Its path starts with a bond already parted, so its barrier may be only a later part's.", "r²SCAN+rVV10": -0.22, "HSE06-D3(BJ)": -0.18, "rev-vdW-DF2": -0.13, "RPBE": 1.55, "ωB97M-V": -0.02}, {"member": "β-Si₃N₄(0001) with 6.0 NH₂ and 6.0 NH per nm²", "note": "Its own record lists a doubt. Its path starts with a bond already parted, so its barrier may be only a later part's.", "r²SCAN+rVV10": 1.29, "HSE06-D3(BJ)": 1.21, "rev-vdW-DF2": 1.4, "RPBE": 3.22, "ωB97M-V": 1.48}], "agreement": {"margin": 0.03, "all methods but RPBE": {"on_each_member's_sign": {"agree": 2, "disagree": 0, "too_close_to_tell": 1}, "on_each_pair's_order": {"agree": 3, "disagree": 0}}, "all methods": {"on_each_member's_sign": {"agree": 1, "disagree": 2}, "on_each_pair's_order": {"agree": 2, "disagree": 1}}, "HSE06-D3(BJ) against r²SCAN+rVV10": {"on_each_member's_sign": {"agree": 3, "disagree": 0}, "on_each_pair's_order": {"agree": 3, "disagree": 0}, "mean_difference": -0.0467, "mean_absolute_difference_as_percent_of_the_mean_size": 10.6, "mean_absolute_difference_in_changes_between_members_as_percent_of_their_mean_size": 7.6}, "rev-vdW-DF2 against r²SCAN+rVV10": {"on_each_member's_sign": {"agree": 3, "disagree": 0}, "on_each_pair's_order": {"agree": 3, "disagree": 0}, "mean_difference": 0.19, "mean_absolute_difference_as_percent_of_the_mean_size": 27.5, "mean_absolute_difference_in_changes_between_members_as_percent_of_their_mean_size": 15.1}, "ωB97M-V against r²SCAN+rVV10": {"on_each_member's_sign": {"agree": 2, "disagree": 0, "too_close_to_tell": 1}, "on_each_pair's_order": {"agree": 3, "disagree": 0}, "mean_difference": 0.157, "mean_absolute_difference_as_percent_of_the_mean_size": 22.7, "mean_absolute_difference_in_changes_between_members_as_percent_of_their_mean_size": 6.5}, "RPBE against r²SCAN+rVV10": {"on_each_member's_sign": {"agree": 1, "disagree": 2}, "on_each_pair's_order": {"agree": 2, "disagree": 1}, "mean_difference": 2.18, "mean_absolute_difference_as_percent_of_the_mean_size": 316.4, "mean_absolute_difference_in_changes_between_members_as_percent_of_their_mean_size": 58.4}}}, {"quantity": "the adsorption energy, in eV", "methods_and_checks": ["Plane-wave PAW DFT on slabs in the DFT code, with no zero-point terms. A learned potential proposed the structures, r²SCAN+rVV10 converged them, and any other method is a single point on those. This sort of step missed our check against measurements. Against 4 measured apparent activation energies, of silanes with silica's OH and of water with Al–CH₃, with zero-point terms added, r²SCAN+rVV10 was off by 0.27 eV on average (31% of their mean size), and too low in 2. On the same structures the error was 0.26 eV (30%) in HSE06-D3(BJ), 0.28 eV (33%) in rev-vdW-DF2, 0.48 eV (56%) in RPBE. Of 5 differences over 0.3 eV between those cases, r²SCAN+rVV10 had the right sign in 3, and was off by 0.45 eV (55%) on average. One reference was measured in supercritical CO₂, and one is our slope through two measured rates. No barrier of a metal precursor, or on a nitride, was checked. As a rough test of energies, one molecule's ligand exchanges in r²SCAN+rVV10 released this share of a whole cycle's measured heat, which includes the film's condensation: 72% for Al₂O₃. RPBE has no dispersion term, so can put a state that dispersion binds, as it does a large adsorbed molecule, far too high. The methods' agreement is therefore also counted without it."], "members": [{"member": "hydroxylated monoclinic HfO₂(-111), with 2.3 terminal OH and 2.3 bridging OH per nm²", "note": "Its own record lists a doubt. Its path starts with a bond already parted, so its barrier may be only a later part's.", "r²SCAN+rVV10": -1.5, "HSE06-D3(BJ)": -1.64, "rev-vdW-DF2": -1.07, "RPBE": 1.19, "ωB97M-V": -1.64}, {"member": "α-cristobalite SiO₂(101) with 4.9 single silanols per nm²", "note": "Its own record lists a doubt. Its path starts with a bond already parted, so its barrier may be only a later part's.", "r²SCAN+rVV10": -1.09, "HSE06-D3(BJ)": -1.13, "rev-vdW-DF2": -0.94, "RPBE": 0.39, "ωB97M-V": -1.1}, {"member": "β-Si₃N₄(0001) with 6.0 NH₂ and 6.0 NH per nm²", "note": "Its own record lists a doubt. Its path starts with a bond already parted, so its barrier may be only a later part's.", "r²SCAN+rVV10": -0.89, "HSE06-D3(BJ)": -0.92, "rev-vdW-DF2": -0.74, "RPBE": 0.56, "ωB97M-V": -0.93}], "agreement": {"margin": 0.03, "all methods but RPBE": {"on_each_member's_sign": {"agree": 3, "disagree": 0}, "on_each_pair's_order": {"agree": 3, "disagree": 0}}, "all methods": {"on_each_member's_sign": {"agree": 0, "disagree": 3}, "on_each_pair's_order": {"agree": 1, "disagree": 2}}, "HSE06-D3(BJ) against r²SCAN+rVV10": {"on_each_member's_sign": {"agree": 3, "disagree": 0}, "on_each_pair's_order": {"agree": 3, "disagree": 0}, "mean_difference": -0.07, "mean_absolute_difference_as_percent_of_the_mean_size": 6.0, "mean_absolute_difference_in_changes_between_members_as_percent_of_their_mean_size": 18.0}, "rev-vdW-DF2 against r²SCAN+rVV10": {"on_each_member's_sign": {"agree": 3, "disagree": 0}, "on_each_pair's_order": {"agree": 3, "disagree": 0}, "mean_difference": 0.243, "mean_absolute_difference_as_percent_of_the_mean_size": 21.0, "mean_absolute_difference_in_changes_between_members_as_percent_of_their_mean_size": 45.9}, "ωB97M-V against r²SCAN+rVV10": {"on_each_member's_sign": {"agree": 3, "disagree": 0}, "on_each_pair's_order": {"agree": 3, "disagree": 0}, "mean_difference": -0.0633, "mean_absolute_difference_as_percent_of_the_mean_size": 5.5, "mean_absolute_difference_in_changes_between_members_as_percent_of_their_mean_size": 21.3}, "RPBE against r²SCAN+rVV10": {"on_each_member's_sign": {"agree": 0, "disagree": 3}, "on_each_pair's_order": {"agree": 1, "disagree": 2}, "mean_difference": 1.87, "mean_absolute_difference_as_percent_of_the_mean_size": 161.5, "mean_absolute_difference_in_changes_between_members_as_percent_of_their_mean_size": 203.3}}}, {"quantity": "the reaction energy, in eV", "methods_and_checks": ["Plane-wave PAW DFT on slabs in the DFT code, with no zero-point terms. A learned potential proposed the structures, r²SCAN+rVV10 converged them, and any other method is a single point on those. This sort of step missed our check against measurements. Against 4 measured apparent activation energies, of silanes with silica's OH and of water with Al–CH₃, with zero-point terms added, r²SCAN+rVV10 was off by 0.27 eV on average (31% of their mean size), and too low in 2. On the same structures the error was 0.26 eV (30%) in HSE06-D3(BJ), 0.28 eV (33%) in rev-vdW-DF2, 0.48 eV (56%) in RPBE. Of 5 differences over 0.3 eV between those cases, r²SCAN+rVV10 had the right sign in 3, and was off by 0.45 eV (55%) on average. One reference was measured in supercritical CO₂, and one is our slope through two measured rates. No barrier of a metal precursor, or on a nitride, was checked. As a rough test of energies, one molecule's ligand exchanges in r²SCAN+rVV10 released this share of a whole cycle's measured heat, which includes the film's condensation: 72% for Al₂O₃. RPBE has no dispersion term, so can put a state that dispersion binds, as it does a large adsorbed molecule, far too high. The methods' agreement is therefore also counted without it."], "members": [{"member": "hydroxylated monoclinic HfO₂(-111), with 2.3 terminal OH and 2.3 bridging OH per nm²", "note": "Its own record lists a doubt. Its path starts with a bond already parted, so its barrier may be only a later part's.", "r²SCAN+rVV10": -2.63, "HSE06-D3(BJ)": -2.82, "rev-vdW-DF2": -2.21, "RPBE": -0.44, "ωB97M-V": -2.78}, {"member": "α-cristobalite SiO₂(101) with 4.9 single silanols per nm²", "note": "Its own record lists a doubt. Its path starts with a bond already parted, so its barrier may be only a later part's.", "r²SCAN+rVV10": -0.98, "HSE06-D3(BJ)": -1.06, "rev-vdW-DF2": -0.94, "RPBE": -0.33, "ωB97M-V": -0.99}, {"member": "β-Si₃N₄(0001) with 6.0 NH₂ and 6.0 NH per nm²", "note": "Its own record lists a doubt. In RPBE another of its products lies lower. Its path starts with a bond already parted, so its barrier may be only a later part's.", "r²SCAN+rVV10": 0.24, "HSE06-D3(BJ)": 0.09, "rev-vdW-DF2": 0.29, "RPBE": 1.12, "ωB97M-V": 0.13}], "agreement": {"margin": 0.03, "all methods but RPBE": {"on_each_member's_sign": {"agree": 3, "disagree": 0}, "on_each_pair's_order": {"agree": 3, "disagree": 0}}, "all methods": {"on_each_member's_sign": {"agree": 3, "disagree": 0}, "on_each_pair's_order": {"agree": 3, "disagree": 0}}, "HSE06-D3(BJ) against r²SCAN+rVV10": {"on_each_member's_sign": {"agree": 3, "disagree": 0}, "on_each_pair's_order": {"agree": 3, "disagree": 0}, "mean_difference": -0.14, "mean_absolute_difference_as_percent_of_the_mean_size": 10.9, "mean_absolute_difference_in_changes_between_members_as_percent_of_their_mean_size": 3.8}, "rev-vdW-DF2 against r²SCAN+rVV10": {"on_each_member's_sign": {"agree": 3, "disagree": 0}, "on_each_pair's_order": {"agree": 3, "disagree": 0}, "mean_difference": 0.17, "mean_absolute_difference_as_percent_of_the_mean_size": 13.2, "mean_absolute_difference_in_changes_between_members_as_percent_of_their_mean_size": 13.2}, "ωB97M-V against r²SCAN+rVV10": {"on_each_member's_sign": {"agree": 3, "disagree": 0}, "on_each_pair's_order": {"agree": 3, "disagree": 0}, "mean_difference": -0.09, "mean_absolute_difference_as_percent_of_the_mean_size": 7.0, "mean_absolute_difference_in_changes_between_members_as_percent_of_their_mean_size": 4.9}, "RPBE against r²SCAN+rVV10": {"on_each_member's_sign": {"agree": 3, "disagree": 0}, "on_each_pair's_order": {"agree": 3, "disagree": 0}, "mean_difference": 1.24, "mean_absolute_difference_as_percent_of_the_mean_size": 96.6, "mean_absolute_difference_in_changes_between_members_as_percent_of_their_mean_size": 53.7}}}]}